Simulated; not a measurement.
{"formula": "TaNi2TeSe2", "space_group": "P2_1/m", "property": "relaxed structure and formation energy", "method": {"name": "r²SCAN+rVV10", "program": "dft", "known_error": "On layered crystals in our tests, it missed measured formation enthalpies by 0.08 eV per atom and volumes by 1.9% on average. Its competing phases and elements may have used any of our builds. Put on one zero, their energies agreed within 0.13 meV per atom in nine of ten, but about one magnetic run in fifty ended in another state."}, "notes": ["A learned potential took the relaxation's first steps, and DFT finished it. No distortion of lower symmetry was looked for, except any that an order of spins or orbitals brings, so the crystal may be unstable against one.", "The values with spin–orbit coupling rest on a further run, with no atom moved. All the others leave it out.", "The hull is built from a list of measured and predicted phases of these elements, in the same method. Most of those were relaxed by a learned potential and then loosely by DFT, which in a few left the potential's cell as it was.", "In our tests the cohesive energies of 22 transition metals missed by 0.4 eV per atom on average, and a compound carries its elements' errors in proportion.", "The states at the Fermi level are averaged over about 0.1 eV.", "A label such as Ni1 counts that element's sites, in the structure's order.", "Our list of phases has no other structure of this formula, so none was compared."], "structure": {"cell": {"a": 7.416, "b": 3.662, "c": 9.755, "beta": 107.68}, "sites": [["Ni", "2e", 0.041, 0.25, 0.4305], ["Ni", "2e", 0.5877, 0.25, 0.0888], ["Ta", "2e", 0.2138, 0.25, 0.7086], ["Te", "2e", 0.7176, 0.25, 0.5041], ["Se", "2e", 0.5605, 0.25, 0.839], ["Se", "2e", 0.9287, 0.25, 0.17]], "relaxed_in": "r²SCAN+rVV10", "before_relaxation": {"source": "a calculated one from the Open Quantum Materials Database", "space_group": "P2_1/m", "cell": {"a": 7.561, "b": 3.692, "c": 10.066, "beta": 108.75}, "sites": [["Ni", "2e", 0.0423, 0.25, 0.433], ["Ni", "2e", 0.5903, 0.25, 0.0884], ["Ta", "2e", 0.2127, 0.25, 0.7084], ["Te", "2e", 0.7151, 0.25, 0.4967], ["Se", "2e", 0.5569, 0.25, 0.8416], ["Se", "2e", 0.9305, 0.25, 0.176]]}}, "values": {"formation_energy_eV_per_atom": -0.54, "energy_above_hull_meV_per_atom": 20, "cohesive_energy_eV_per_atom": 4.88, "band_gap_eV": 0.0, "states_at_fermi_level_per_eV_per_atom": 0.43, "unenhanced_sommerfeld_coefficient_mJ_per_K2_per_mol_of_atoms": 1.02, "density_g_per_cm3": 7.68, "volume_Å3_per_atom": 21.03, "magnetic_order": "none", "formation_energy_with_spin_orbit_eV_per_atom": -0.536, "band_gap_with_spin_orbit_eV": 0.0, "states_at_fermi_level_with_spin_orbit_per_eV_per_atom": 0.44, "dimensions_of_bonding": 2, "is_polar": false, "nearest_neighbours_Å": {"Ni–Se": 2.35, "Ni–Te": 2.5, "Ta–Se": 2.5}, "neighbours": {"Ni1": "1 Se at 2.42 Å, 2 Ni at 2.46 Å, 3 Te (2 at 2.50 and 1 at 2.70 Å) and 3 Ta (1 at 2.62 and 2 at 2.68 Å)", "Ni2": "4 Se (2 at 2.35, 1 at 2.38 and 1 at 2.41 Å), 2 Ni at 2.58 Å and 2 Ta at 2.77 Å [NiSe₄ tetrahedron, angles 95 to 116°]", "Ta": "3 Se (1 at 2.50 and 2 at 2.58 Å), 5 Ni (1 at 2.62, 2 at 2.68 and 2 at 2.77 Å) and 2 Te at 2.92 Å [1 more Te at 3.61 Å]", "Te": "3 Ni (2 at 2.50 and 1 at 2.70 Å) and 2 Ta at 2.92 Å", "Se1": "3 Ni (2 at 2.35 and 1 at 2.38 Å) and 1 Ta at 2.50 Å", "Se2": "2 Ni at 2.41 and 2.42 Å and 2 Ta at 2.58 Å"}, "shortest_distances_of_other_pairs_Å": {"Ta–Ta": 3.66}, "lowest_mixture_of_other_formulas": [{"formula": "Ta2NiSe5", "space_group": "Cmcm", "share_of_atoms": 0.533, "formation_energy_eV_per_atom": -0.833, "structure_is_from": "the Materials Project"}, {"formula": "NiTe", "space_group": "R3m", "share_of_atoms": 0.333, "formation_energy_eV_per_atom": -0.208, "structure_is_by_analogy": true}, {"formula": "TaNi3", "space_group": "I4/mmm", "share_of_atoms": 0.133, "formation_energy_eV_per_atom": -0.346, "structure_is_from": "the Materials Project"}], "energy_above_that_mixture_meV_per_atom": 20}, "notes_on_the_results": {"notes": ["Through its 3 Te and 1 Se, Ni1 shares edges with 2 Ni and 3 Ta, and corners with 3 Ni (Ni–Te/Se–Ni 94 to 110°) and 2 Ta. Through its 4 Se, Ni2 shares edges with 2 Ni and 2 Ta, and corners with 3 Ni (Ni–Se–Ni 102 to 110°) and 1 Ta. Through its 2 Te and 3 Se, Ta shares edges with 5 Ni and 2 Ta, and corners with 3 Ni.", "The strongest bonds, judged by their lengths, form layers, and the shortest contact between those is Te–Te at 3.69 Å.", "The formation energy is relative to ferromagnetic fcc Ni, bcc Ta, trigonal Te and trigonal Se.", "No lower state came from starting with parallel or opposed spins."]}, "run_times": {"relaxation_and_ground_state": ["The learned potential PET-OMat, first guess at the structure, which DFT may not use (12 atoms): 10 s on 4 vCPUs (AMD EPYC).", "r²SCAN+rVV10 single point, 2 runs (12 atoms): 16 s (120 k-points, light settings) and 24 s (40 k-points, spin-polarised) on 4 vCPUs (AMD EPYC).", "r²SCAN+rVV10 single point, 16 runs (light settings): from 7 s (12 atoms, 140 k-points) to 51 s (24 atoms, 72 k-points, spin-polarised) on 16 vCPUs (AMD EPYC), summing to 5.4 min.", "r²SCAN+rVV10 relaxation, 2 runs (12 atoms): 24 s (336 k-points, 2 steps) and 25 s (144 k-points, 8 steps) on 16 vCPUs (AMD EPYC).", "r²SCAN+rVV10 single point with band energies (12 atoms, 180 k-points, bands at 270 k-points): 21 s on 16 vCPUs (AMD EPYC).", "r²SCAN+rVV10 single point with density of states (12 atoms, 72 k-points, 576-point k-mesh for the density of states): 12 s on 16 vCPUs (AMD EPYC).", "r²SCAN+rVV10+SOC single point with density of states (12 atoms, 72 k-points, 576-point k-mesh for the density of states): 56 s on 16 vCPUs (AMD EPYC).", "Together these used 2.1 vCPU-hours."]}}